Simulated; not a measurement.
{"formula": "Nb3B2", "space_group": "P4/mbm", "property": "Raman spectrum", "method": {"name": "harmonic modes at Γ, from force constants by perturbation theory in r²SCAN", "program": "The DFT code, with our own scripts for the modes and their symmetries", "known_error": "In our tests on 8 metals, half of 23 measured Raman lines were met within 2.1%, but three were 13 to 15% off."}, "notes": ["The lines' areas aren't calculated.", "The k-points can move a metal's low modes far: in our tests a denser mesh raised one by half in one metal, and made a large imaginary one real in another."], "caution": "Some of these results are doubtful; see the notes after them.", "structure": {"cell": {"a": 6.206, "c": 3.296}, "sites": [["Nb", "2a", 0, 0, 0], ["Nb", "4h", 0.1784, 0.6784, 0.5], ["B", "4g", 0.3946, 0.8946, 0]], "relaxed_in": "r²SCAN", "starting_structure": "a calculated one from the Materials Project"}, "values": {"lines_allowed_by_symmetry": 8, "strongest_line_cm-1": null, "strongest_line_percent_of_area": null, "strongest_line_efficiency_1e-9_per_cm_per_sr": null, "total_efficiency_1e-9_per_cm_per_sr": null, "lines": [{"frequency_cm-1": 196, "symmetry": "B1g", "kinetic_energy_and_motion": "Nb 99%"}, {"frequency_cm-1": 198, "symmetry": "A1g", "kinetic_energy_and_motion": "Nb 99%"}, {"frequency_cm-1": 202, "symmetry": "Eg", "kinetic_energy_and_motion": "Nb 100%"}, {"frequency_cm-1": 258, "symmetry": "B2g", "kinetic_energy_and_motion": "Nb 100%"}, {"frequency_cm-1": 492, "symmetry": "Eg", "kinetic_energy_and_motion": "B 100%; turns B₂ groups"}, {"frequency_cm-1": 564, "symmetry": "B1g", "kinetic_energy_and_motion": "B 99%; turns B₂ groups"}, {"frequency_cm-1": 600, "symmetry": "A1g", "kinetic_energy_and_motion": "B 99%; stretches B–B"}, {"frequency_cm-1": 650, "symmetry": "B2g", "kinetic_energy_and_motion": "B 100%; stretches B–B"}], "optical_modes_by_where_symmetry_allows_them": {"Raman": "2A1g + 2B1g + 2B2g + 2Eg", "infrared": "2A2u + 5Eu", "neither Raman nor infrared": "A1u + 2A2g + 2B1u"}}, "ground_state": {"method": "r²SCAN", "program": "dft", "energy_above_hull_meV_per_atom": 0, "magnetic_order": "none"}, "notes_on_the_results": {"notes": ["In r²SCAN the crystal has no gap, so any laser would be in resonance.", "A separate calculation of its harmonic spectrum, by frozen waves, found no imaginary mode at its own wavevectors."]}, "run_times": {"this_property": ["r²SCAN DFPT Γ-point phonons with their ground state (10 atoms, 640 k-points): 3.3 min on 16 vCPUs (AMD EPYC)."]}}